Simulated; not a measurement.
{"formula": "ScSnTe3", "space_group": "P2_1/m", "property": "plasma frequency and Fermi velocity", "method": {"name": "r²SCAN+rVV10", "program": "The DFT code and BoltzTraP2 26.3.1", "known_error": "In our tests on 28 metals, its plasma frequencies missed the measured ones by 13% in the median and were mostly too high, most of all in the magnets Fe and FeSn, at 1.7 and 2.6 times the measured."}, "notes": ["BoltzTraP2 interpolated the bands from 189 irreducible k-points. The sums over the Fermi surface are at 300 K, without spin–orbit coupling. The plasma frequency is Drude's, unscreened. All electrons are taken to have one mean free path λ, which isn't calculated. Correlations that make electrons heavier are left out."], "structure": {"cell": {"a": 7.439, "b": 4.144, "c": 10.272, "beta": 90.45}, "sites": [["Sc", "2e", 0.0728, 0.25, 0.3272], ["Sn", "2e", 0.4257, 0.25, 0.705], ["Te", "2e", 0.0805, 0.25, 0.8332], ["Te", "2e", 0.3828, 0.25, 0.1545], ["Te", "2e", 0.7593, 0.25, 0.5022]], "relaxed_in": "r²SCAN+rVV10", "starting_structure": "a calculated one from the Alexandria database"}, "values": {"plasma_frequency_eV": 2.15, "rms_fermi_velocity_1e5_m_per_s": 4.07, "resistivity_times_mean_free_path_1e-16_ohm_m2": 45.5, "lowest_plasma_frequency_eV": 1.53, "highest_plasma_frequency_eV": 2.48, "resistivity_times_mean_free_path_along_best_axis_1e-16_ohm_m2": 34.1, "resistivity_times_mean_free_path_along_worst_axis_1e-16_ohm_m2": 83.8}, "ground_state": {"method": "r²SCAN+rVV10", "program": "dft", "energy_above_hull_meV_per_atom": 49, "magnetic_order": "none"}, "notes_on_the_results": {"notes": ["The plasma frequency is 2.48 eV at 14° from the normal to the bc plane, 2.30 along b and 1.53 at 14° from c, with a root mean square of 2.15. On their own k-mesh, these sums have 0.34 states per eV and atom at the Fermi level.", "The resistivity times λ is 34.1 × 10⁻¹⁶ Ω m² at 16° from the normal to the bc plane, 40.4 along b and 83.8 at 16° from c, with a harmonic mean of 45.5."]}, "run_times": {"this_property": ["r²SCAN+rVV10 single point with band energies, 3 runs (10 atoms, 144 k-points): from 12 s (bands at 72 k-points) to 21 s (bands at 320 k-points) on 16 vCPUs (AMD EPYC), summing to 48 s.", "BoltzTraP2, band interpolation and Boltzmann transport, 2 runs (10 atoms, 4 bands): 3 s (72 irreducible k-points) and 3 s (189 irreducible k-points) on 4 vCPUs (AMD EPYC).", "Together these used 13 vCPU-minutes."]}}